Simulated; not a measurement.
{"formula": "Ni7Ir3Si4", "space_group": "C2/m", "property": "Bader charges", "method": {"name": "r²SCAN, with Bader's analysis of the density", "program": "our DFT code", "known_error": "In our tests on over 100 crystals, our DFT code's and VASP's mean charges of an element differed by 0.01 e in the median, and by about 0.3 e at most, in perchlorates, where our DFT code's match a calculation with all the electrons."}, "notes": ["Sites are numbered by element in the order of the structure's list, and are given only where an element's atoms differ by 0.05 e or more.", "A Bader charge is not an oxidation state: in a salt it's usually smaller, and in an alloy it also counts how the atoms share the space.", "Our own script averages the atoms' charges, and gives any maximum of the density on a bond between two like atoms of a non-metal or metalloid to those atoms.", "Electrons between the atoms, as in an electride, count as an atom's unless the density has a maximum there.", "The values leave out spin–orbit coupling."], "structure": {"cell": {"a": 12.358, "b": 3.848, "c": 9.206, "beta": 132.21}, "sites": [["Ni", "2a", 0, 0, 0], ["Ni", "4i", 0.1731, 0, 0.8925], ["Ni", "4i", 0.3488, 0, 0.513], ["Ni", "4i", 0.447, 0, 0.1187], ["Ir", "2c", 0, 0, 0.5], ["Ir", "4i", 0.3015, 0, 0.7547], ["Si", "4i", 0.0889, 0, 0.3145], ["Si", "4i", 0.3205, 0, 0.2396]], "relaxed_in": "r²SCAN", "starting_structure": "a calculated one from the Alexandria database"}, "values": {"mean_charges_e": {"Ni": -0.13, "Ir": -0.74, "Si": 0.78}, "charges_of_unlike_sites_e": {"Ni1": -0.01, "Ni2": -0.19, "Ni3": -0.23, "Ni4": -0.03, "Ir1": -0.66, "Ir2": -0.79, "Si1": 0.69, "Si2": 0.87}, "mean_basin_volumes_Å3": {"Ni": 10.4, "Ir": 16.8, "Si": 9.8}}, "ground_state": {"method": "r²SCAN", "program": "our DFT code", "energy_above_hull_meV_per_atom": 101, "magnetic_order": "none"}, "run_times": {"this_property": ["Our DFT code, r²SCAN single point with Bader charges (14 atoms, 648 k-points): 95 s on 16 vCPUs (Intel Xeon)."]}}